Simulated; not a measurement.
{"formula": "Y4Ga2S", "space_group": "C2/m", "property": "Bader charges", "method": {"name": "r²SCAN, with Bader's analysis of the density", "program": "our DFT code", "known_error": "In our tests on over 100 crystals, our DFT code's and VASP's mean charges of an element differed by 0.01 e in the median, and by about 0.3 e at most, in perchlorates, where our DFT code's match a calculation with all the electrons."}, "notes": ["Sites are numbered by element in the order of the structure's list, and are given only where an element's atoms differ by 0.05 e or more.", "A Bader charge is not an oxidation state: in a salt it's usually smaller, and in an alloy it also counts how the atoms share the space.", "Our own script averages the atoms' charges, and gives any maximum of the density on a bond between two like atoms of a non-metal or metalloid to those atoms.", "Electrons between the atoms, as in an electride, count as an atom's unless the density has a maximum there."], "caution": "The crystal's structure or ground state is in some doubt; see the notes after the results.", "values": {"mean_charges_e": {"Y": 1.43, "Ga": -1.96, "S": -1.81}, "charges_of_unlike_sites_e": {"Y1": 1.47, "Y2": 1.39}, "mean_basin_volumes_Å3": {"Y": 19.4, "Ga": 33.8, "S": 27.3}}, "structure": {"cell": {"a": 12.041, "b": 4.121, "c": 8.477, "beta": 124.82}, "sites": [["Y", "4i", 0.0857, 0, 0.376], ["Y", "4i", 0.324, 0, 0.9103], ["Ga", "4i", 0.3803, 0, 0.3343], ["S", "2a", 0, 0, 0]], "relaxed_in": "r²SCAN", "starting_structure": "a calculated one from the Alexandria database"}, "ground_state": {"method": "r²SCAN", "program": "our DFT code", "energy_above_hull_meV_per_atom": 35, "magnetic_order": "antiferromagnetic"}, "notes_on_the_results": {"notes": ["The remaining notes are on the crystal's structure and ground state.", "Only some starts reach its moments, and DFT often gives such a metal moments that the real one lacks, so this one's may not be real."]}, "run_times": {"this_property": ["Our DFT code, r²SCAN single point with Bader charges (14 atoms, 288 k-points, spin-polarised): 74 s on 16 vCPUs (AMD EPYC)."]}}